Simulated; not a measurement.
{"formula": "SrCaGaSi", "space_group": "Amm2", "property": "relaxed structure and formation energy", "method": {"name": "r²SCAN", "program": "dft", "known_error": "On alloys and other crystals with few anions or none in our tests, it missed measured formation enthalpies by 0.05 eV per atom and volumes by 1.5% on average. Its competing phases and elements may have used any of our builds. Put on one zero, their energies agreed within 0.13 meV per atom in nine of ten, but about one magnetic run in fifty ended in another state."}, "notes": ["A learned potential took the relaxation's first steps, and DFT finished it. No distortion of lower symmetry was looked for, except any that an order of spins or orbitals brings, so the crystal may be unstable against one.", "The hull is built from a list of measured and predicted phases of these elements, in the same method. Most of those were relaxed by a learned potential and then loosely by DFT, which in a few left the potential's cell as it was.", "The states at the Fermi level are averaged over about 0.1 eV.", "The formation energy is relative to fcc Sr (ferromagnetic in r²SCAN, unlike the real metal; the moments lower that metal by about 8 meV per Sr atom), fcc Ca, α-Ga and diamond Si.", "Our list of phases has no other structure of this formula, so none was compared."], "values": {"formation_energy_eV_per_atom": -0.561, "energy_above_hull_meV_per_atom": 24, "cohesive_energy_eV_per_atom": 3.41, "band_gap_eV": 0.0, "states_at_fermi_level_per_eV_per_atom": 0.31, "unenhanced_sommerfeld_coefficient_mJ_per_K2_per_mol_of_atoms": 0.73, "density_g_per_cm3": 3.43, "volume_Å3_per_atom": 27.3, "magnetic_order": "none", "dimensions_of_bonding": 3, "is_polar": true, "nearest_neighbours_Å": {"Ga–Si": 2.55, "Ca–Ga": 3.19, "Sr–Si": 3.23}, "neighbours": {"Sr": "4 Si at 3.23 Å, 3 Ga at 3.33 Å and 6 Ca (2 at 3.82 and 4 at 4.00 Å)", "Ca": "4 Ga at 3.19 Å, 3 Si (2 at 3.21 and 1 at 3.49 Å) and 6 Sr (2 at 3.82 and 4 at 4.00 Å)", "Ga": "2 Si at 2.55 Å (109° apart), 4 Ca at 3.19 Å and 3 Sr at 3.33 Å", "Si": "2 Ga at 2.55 Å (109° apart), 3 Ca (2 at 3.21 and 1 at 3.49 Å) and 4 Sr at 3.23 Å"}, "lowest_mixture_of_other_formulas": [{"formula": "SrCaSi", "space_group": "Pnma", "share_of_atoms": 0.321, "formation_energy_eV_per_atom": -0.547, "structure_is_from": "the Materials Project"}, {"formula": "Ca4GaSi3", "space_group": "Pmm2", "share_of_atoms": 0.286, "formation_energy_eV_per_atom": -0.609, "structure_is_from": "the Materials Project"}, {"formula": "SrGa2", "space_group": "P6/mmm", "share_of_atoms": 0.268, "formation_energy_eV_per_atom": -0.602, "structure_is_from": "the Materials Project"}, {"formula": "Sr3Ga2Si2", "space_group": "Immm", "share_of_atoms": 0.125, "formation_energy_eV_per_atom": -0.585, "structure_is_by_analogy": true}], "energy_above_that_mixture_meV_per_atom": 24}, "structure": {"cell": {"a": 4.154, "b": 4.571, "c": 11.503}, "sites": [["Sr", "2a", 0, 0, 0], ["Ca", "2b", 0.5, 0, 0.2784], ["Ga", "2a", 0, 0, 0.7103], ["Si", "2b", 0.5, 0, 0.5821]], "relaxed_in": "r²SCAN", "before_relaxation": {"source": "a calculated one from the Alexandria database", "space_group": "Amm2", "cell": {"a": 4.176, "b": 4.578, "c": 11.525}, "sites": [["Sr", "2a", 0, 0, 0], ["Ca", "2b", 0.5, 0, 0.2793], ["Ga", "2a", 0, 0, 0.711], ["Si", "2b", 0.5, 0, 0.5806]]}}, "notes_on_the_results": {"notes": ["No moments survive from a start with parallel spins."]}, "run_times": {"relaxation_and_ground_state": ["The learned potential PET-MAD, first guess at the structure, which DFT may not use (4 atoms): 14 s on 4 vCPUs (Intel Xeon).", "r²SCAN single point, 3 runs (4 atoms): from 7 s (336 k-points, light settings) to 12 s (336 k-points, spin-polarised, light settings) on 4 vCPUs (AMD EPYC), summing to 29 s.", "r²SCAN relaxation (4 atoms, 420 k-points, 6 steps): 20 s on 4 vCPUs (AMD EPYC).", "r²SCAN relaxation (4 atoms, 1,920 k-points, 6 steps): 21 s on 16 vCPUs (AMD EPYC).", "r²SCAN single point with band energies (4 atoms, 400 k-points, bands at 304 k-points): 17 s on 4 vCPUs (AMD EPYC).", "Together these used 11 vCPU-minutes."]}}